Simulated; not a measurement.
{"formula": "Ti3Ir", "space_group": "Pm-3n", "property": "sound speeds, the Debye temperature, and rough estimates of the thermal conductivity", "method": {"name": "Christoffel's equation for sound, starting from the crystal as relaxed in r²SCAN+D3", "program": "dft", "in_general": "The elastic constants, from strained cells in the ground state's own method, give the speeds and the Debye temperature. Cahill's model gives the conductivity of a glass, and Slack's formula a rough one for the crystal, with no scattering calculated and the anharmonicity guessed from Poisson's ratio. In our test on 51 measured crystals, with r²SCAN's elastic constants, Slack's was typically off by a factor of 2.6, either way. The ground state's own program gives the stresses. Our own scripts fit the elastic constants to them, and apply the published formulas."}, "caution": "Some of these results are doubtful; see the notes after them.", "values": {"longitudinal_sound_speed_of_a_polycrystal_in_km/s": null, "shear_sound_speed_of_a_polycrystal_in_km/s": null, "Debye_mean_of_the_sound_speeds_in_km/s": null, "highest_sound_speed_in_any_direction_in_km/s": null, "lowest_sound_speed_in_any_direction_in_km/s": null, "acoustic_impedance_of_a_polycrystal_in_MRayl": null, "Debye_temperature_from_the_elastic_constants_in_K": null, "least_lattice_thermal_conductivity_at_300_K_by_Cahill's_model_in_W/(m_K)": null, "lattice_thermal_conductivity_at_300_K_by_Slack's_formula_in_W/(m_K)": null}, "structure": {"cell": {"a": 4.972}, "sites": [["Ti", "6c", 0.25, 0, 0.5], ["Ir", "2a", 0, 0, 0]], "relaxed_in": "r²SCAN+D3", "starting_structure": "a measured one from the Crystallography Open Database"}, "notes_on_the_results": {"notes": ["Sound, from the elastic constants by the DFT code's r²SCAN+D3: not settled. A strained cell lies 0.6 meV per atom lower than it would if its stress were linear in the strain, so the stresses give no reliable elastic constants. That can happen where a strain lets an open shell's orbitals or spins settle into another state, or where the crystal is near an instability."]}, "run_times": {"this_calculation": ["r²SCAN+D3 relaxation in a fixed cell for the elastic constants, 5 runs (8 atoms, 14×14×14 k-mesh, spin-polarised): from 2.9 min (3 steps) to 6.9 min (5 steps) on 16 vCPUs, summing to 24 min."]}}